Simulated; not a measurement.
{"material": "amorphous Ni₅₂Si₂₉Nb₁₉", "nominal_atomic_percent": {"Nb": 19.0, "Ni": 52.0, "Si": 29.0}, "how_its_cells_were_made": "The learned potential PET-MAD-S 1.6 cooled 6 melts of about 100 atoms (starting temperature 1900 to 2300 K) at 21 to 26 K/ps, with its pressure corrected to DFT's, to 45% of their starting temperature, and then to 300 K in a few ps. VASP, in r²SCAN at one k-point, without spin, then relaxed each glass's atoms and volume at 0 K. So fast a quench leaves more disorder than a real glass has, and the composition may really crystallise or unmix.", "cells": 6, "density": {"method": "The volume that VASP's r²SCAN gave after the learned potential's quench.", "known_error": "Against 31 measured amorphous metals it was 3% high on average, and its root-mean-square error in a change was 9%.", "g_per_cm3": 7.54}, "resistivity": {"method": "Calculated by the Kubo–Greenwood formula, in r²SCAN without spin, by our plane-wave PAW DFT code, at 500 eV on a shifted 3×3×3 mesh. The formula's delta function is broadened to a half-width of 0.1 eV at 1/e of its height. The cells' conductivities are averaged over the axes and then over the cells. The structure is VASP's relaxed one, with no thermal motion, so the temperature enters only by the Fermi function. Spin–orbit coupling, localisation beyond the cell, and a real sample's impurities, voids and surfaces are left out.", "known_error": "It narrowly missed our bar on 93 measured amorphous metals with under 40% of Mn, Fe and Co. It was about 10% low on average, and the root-mean-square error of the logarithm was 26% (32% among films), against 53% for one constant. By a split made afterwards, the 71 that are based on transition metals give 21% against 28%, with 83% of clearly different pairs in the right order, where our bar is 85%. All ten that measure over 300 µΩ cm came out at 0.4 to 0.7 of that. Only one of the 93 held nitrogen, and none was a boride or phosphide of an early transition metal.", "numerical_tests": "In tests on other cells, a 4×4×4 mesh moved seven resistivities by −2 to +7%. In PBEsol, 200 atoms moved three glasses' by about 1%, and raised a better conductor's by 19%. Our own sum on VASP's matrix elements agreed within 3% in three cells, in r²SCAN and PBEsol.", "cautions": ["Some of these results are doubtful; see the notes after them."], "at_300_k_microohm_cm": 190.0, "its_standard_error_over_the_cells": 6.0, "by_cell_microohm_cm": {"1": 176.0, "2": 188.0, "3": 214.0, "4": 183.0, "5": 184.0, "6": 202.0}, "at_other_broadenings_microohm_cm": {"0.05 eV": 210.0, "0.2 eV": 183.0, "0.4 eV": 178.0}, "notes_on_the_results": {"cautions": ["In cells 2, 3 and 6, the program found no broadening at which the conductivity is level at 300 K.", "Among the checked alloys that were calculated at 100 to 200 µΩ cm, one constant did as well as this method (22%), so a small difference from another such alloy may not be real."]}}, "thermal_conductivity": {"method": "The electrons' part is from the same Kubo–Greenwood sums, in r²SCAN without spin, by our plane-wave PAW DFT code. The vibrations' part is by the harmonic theory of Allen and Feldman, in r²SCAN without spin, by our plane-wave PAW DFT code. That relaxed the atoms of cells 1 and 2 again, and found the force constants by perturbation theory, at 500 eV and Γ with the levels smeared by 0.2 eV. They were interpolated to 4×4×4 wavevectors, and the theory's delta function was given a standard deviation of 0.66 to 0.71 meV. The structure is frozen at every temperature. Anharmonicity and the long free paths of sound waves are left out.", "known_error": "It failed our check on 17 totals from laboratories, with a root-mean-square error of the logarithm of 44%, against 42% for a guess from one resistivity for all. Without one paper's three Fe–Sn films, whose values are indirect, those are 27 and 39%. By a split made afterwards, the seven non-magnetic ones, all bulk glasses of Zr or Pd, give 9 and 15%, but are too few to judge by. The electrons' part has the resistivity's error. In five non-magnetic glasses the vibrations' part was 0.4 to 0.8 of what the measured total leaves after the Wiedemann–Franz law. Only room temperature was compared.", "total_at_300_k_w_per_m_k": 4.64, "electrons_part_at_300_k_w_per_m_k": 3.9, "their_lorenz_number_v2_per_k2": 2.47e-08, "vibrations_part_at_300_k_w_per_m_k": 0.74, "total_by_temperature_w_per_m_k": {"100 K": 1.81, "150 K": 2.57, "200 K": 3.28, "250 K": 3.96, "300 K": 4.64, "400 K": 5.97, "500 K": 7.28, "600 K": 8.59}}, "thermopower": {"method": "The same Kubo–Greenwood sums, in r²SCAN without spin, by our plane-wave PAW DFT code.", "known_error": "It isn't converged in the mesh or the broadening, and halving or doubling that flipped its sign in about a third of 270 alloys. In three papers' nine glasses, eight of them based on Ca or Ga, its sign was right, and its root-mean-square error was 4 µV/K, against 6 for guessing zero. It didn't follow their changes with composition.", "at_300_k_microvolt_per_k": -0.7, "its_standard_error_over_the_cells": 0.7, "at_other_broadenings_microvolt_per_k": {"0.05 eV": -3.1, "0.2 eV": 0.7}}, "density_of_states": {"method": "Our sums over the same levels, in r²SCAN without spin, by our plane-wave PAW DFT code, each broadened by exp(−x²/s²) with s = 0.15 eV, and counting both spins.", "known_error": "It wasn't checked against measurements. A measured Sommerfeld coefficient is larger than the bare one, by the electrons' coupling to vibrations and spins.", "at_the_fermi_level_per_ev_and_atom": 0.59, "bare_sommerfeld_coefficient_mj_per_k2_and_mole_of_atoms": 1.4, "by_depth_below_the_fermi_level_per_ev_and_atom": {"0.5 eV": 0.78, "1 eV": 1.08, "1.5 eV": 1.63, "2 eV": 1.65, "2.5 eV": 1.64, "3 eV": 1.68, "3.5 eV": 1.32, "4 eV": 0.89, "4.5 eV": 0.73, "5 eV": 0.52, "5.5 eV": 0.39, "6 eV": 0.32, "6.5 eV": 0.29, "7 eV": 0.21, "7.5 eV": 0.0, "8 eV": 0.04}}, "thermodynamics": {"method": "Our harmonic sums over the modes of cells 1 and 2, in r²SCAN without spin, by our plane-wave PAW DFT code, at constant volume and with no part for electrons or spins.", "known_error": "They weren't checked against measurements. They leave out anharmonicity, expansion, the glass transition and the configurational entropy.", "heat_capacity_j_per_g_k": {"100 K": 0.218, "150 K": 0.303, "200 K": 0.352, "250 K": 0.38, "300 K": 0.397, "400 K": 0.416, "500 K": 0.425, "600 K": 0.43}, "vibrational_entropy_at_300_k_j_per_k_and_mole_of_atoms": 27.5, "zero_point_energy_mev_per_atom": 41.7}, "run_times": ["r²SCAN ground state and Kubo–Greenwood sums in our DFT code, 6 runs (96 to 104 atoms): 149 to 189 s each on 16 vCPUs (AMD EPYC).", "r²SCAN relaxation, perturbation theory and Allen–Feldman sums in our DFT code, 2 runs (96 to 104 atoms): 563 to 695 s each on 16 vCPUs (AMD EPYC)."]}